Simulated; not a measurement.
{"formula": "Ga3Sn4", "space_group": "C2/m", "property": "relaxed structure and formation energy", "method": {"name": "r²SCAN", "program": "dft", "known_error": "On alloys and other crystals with few anions or none in our tests, it missed measured formation enthalpies by 0.05 eV per atom and volumes by 1.5% on average. Its competing phases and elements may have used any of our builds. Put on one zero, their energies agreed within 0.13 meV per atom in nine of ten, but about one magnetic run in fifty ended in another state."}, "notes": ["A learned potential took the relaxation's first steps, and DFT finished it. No distortion of lower symmetry was looked for, except any that an order of spins or orbitals brings, so the crystal may be unstable against one.", "The values with spin–orbit coupling rest on a further run, with no atom moved. All the others leave it out.", "The hull is built from a list of measured and predicted phases of these elements, in the same method. Most of those were relaxed by a learned potential and then loosely by DFT, which in a few left the potential's cell as it was.", "The states at the Fermi level are averaged over about 0.1 eV.", "A label such as Ga1 counts that element's sites, in the structure's order.", "The formation energy is relative to α-Ga and grey Sn.", "Our list of phases has no other structure of this formula, so none was compared.", "r²SCAN puts grey tin, the reference for Sn, about 0.1 eV per atom too far below white tin, the metal (against the real difference in Mehl et al., arXiv:2010.07168). So a metal's formation energy can be about 0.1 eV too high for each Sn atom, as our fit to measured intermetallics also finds, with a wide scatter. That changes its energy above the hull only where elemental Sn is a competing phase."], "structure": {"cell": {"a": 7.113, "b": 4.105, "c": 11.816, "beta": 101.84}, "sites": [["Ga", "2a", 0, 0, 0], ["Ga", "4i", 0.1495, 0, 0.4481], ["Sn", "4i", 0.2878, 0, 0.8628], ["Sn", "4i", 0.436, 0, 0.307]], "relaxed_in": "r²SCAN", "before_relaxation": {"source": "a calculated one from the Alexandria database", "space_group": "C2/m", "cell": {"a": 7.122, "b": 4.155, "c": 11.996, "beta": 100.97}, "sites": [["Ga", "2a", 0, 0, 0], ["Ga", "4i", 0.1482, 0, 0.4481], ["Sn", "4i", 0.2865, 0, 0.8625], ["Sn", "4i", 0.4338, 0, 0.3066]]}}, "values": {"formation_energy_eV_per_atom": 0.147, "energy_above_hull_meV_per_atom": 147, "cohesive_energy_eV_per_atom": 2.93, "band_gap_eV": 0.0, "states_at_fermi_level_per_eV_per_atom": 0.45, "unenhanced_sommerfeld_coefficient_mJ_per_K2_per_mol_of_atoms": 1.05, "density_g_per_cm3": 6.73, "volume_Å3_per_atom": 24.12, "magnetic_order": "none", "formation_energy_with_spin_orbit_eV_per_atom": 0.148, "band_gap_with_spin_orbit_eV": 0.0, "states_at_fermi_level_with_spin_orbit_per_eV_per_atom": 0.45, "dimensions_of_bonding": 3, "is_polar": false, "nearest_neighbours_Å": {"Ga–Ga": 2.65, "Ga–Sn": 2.85}, "neighbours": {"Ga1": "6 Sn (4 at 2.85 and 2 at 2.86 Å) [octahedron]", "Ga2": "3 Ga (2 at 2.65 and 1 at 2.66 Å) and 3 Sn (2 at 2.87 and 1 at 2.89 Å)", "Sn1": "3 Ga (2 at 2.85 and 1 at 2.86 Å) and 3 Sn at 3.08 Å", "Sn2": "3 Ga (2 at 2.87 and 1 at 2.89 Å) and 3 Sn at 3.08 Å"}, "lowest_mixture_of_other_formulas": [{"formula": "Sn", "share_of_atoms": 0.571}, {"formula": "Ga", "share_of_atoms": 0.429}], "energy_above_that_mixture_meV_per_atom": 147}, "notes_on_the_results": {"notes": ["The crystal's structure is within 0.1 Å of space group R-3m.", "No moments survive from a start with parallel spins."]}, "run_times": {"relaxation_and_ground_state": ["The learned potential PET-MAD, first guess at the structure, which DFT may not use (7 atoms): 11 s on 4 vCPUs (AMD EPYC).", "r²SCAN single point, 3 runs (7 atoms): from 13 s (60 k-points, spin-polarised) to 20 s (200 k-points, spin-polarised, light settings) on 4 vCPUs (Intel Xeon), summing to 46 s.", "r²SCAN relaxation, 2 runs (7 atoms): 14 s (576 k-points, 8 steps) and 25 s (243 k-points, 12 steps) on 16 vCPUs.", "r²SCAN single point with band energies (7 atoms, 300 k-points, bands at 365 k-points): 14 s on 16 vCPUs (Intel Xeon).", "r²SCAN single point with density of states (7 atoms, 120 k-points, 960-point k-mesh for the density of states): 11 s on 16 vCPUs (Intel Xeon).", "r²SCAN+SOC single point with density of states (7 atoms, 120 k-points, 960-point k-mesh for the density of states): 26 s on 16 vCPUs (Intel Xeon).", "Together these used 28 vCPU-minutes."]}}